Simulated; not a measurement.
{"formula": "CaThV2O8", "space_group": "I-4m2", "property": "relaxed structure and formation energy", "method": {"name": "r²SCAN", "program": "our DFT code", "known_error": "On oxides and halides in our tests, it missed measured formation enthalpies by 0.07 eV per atom and volumes by 1% on average. Its competing phases and elements may have used any of our builds. Put on one zero, their energies agreed within 0.13 meV per atom in nine of ten, but about one magnetic run in fifty ended in another state."}, "notes": ["A learned potential took the relaxation's first steps, and DFT finished it. No distortion of lower symmetry was looked for, except any that an order of spins or orbitals brings, so the crystal may be unstable against one.", "The values with spin–orbit coupling rest on a further run, with no atom moved. All the others leave it out. In our tests on ThN and ThTe, the coupling raised the formation energy by 0.01 eV per atom in our DFT code, but by 0.06 and 0.03 in VASP.", "The hull is built from a list of measured and predicted phases of these elements, in the same method. Most of those were relaxed by a learned potential and then loosely by DFT, which in a few left the potential's cell as it was.", "In our tests the cohesive energies of 22 transition metals missed by 0.4 eV per atom on average, and a compound carries its elements' errors in proportion.", "In our tests the cohesive energies of Th to Cm missed by up to 1 eV per atom.", "A label such as V1 counts that element's sites, in the structure's order.", "The formation energy is relative to fcc Ca, fcc Th, bcc V and O₂ molecules.", "Our list of phases has no other structure of this formula, so none was compared.", "Thorium has no stable isotope, so this crystal is radioactive.", "In our tests on thirteen oxides of pentavalent V, the gap in r²SCAN was from 13% narrower than the measured one to 30% wider, and more often wider."], "values": {"formation_energy_eV_per_atom": -3.235, "energy_above_hull_meV_per_atom": 0, "cohesive_energy_eV_per_atom": 6.58, "band_gap_eV": 3.44, "gap_is_direct": true, "least_direct_gap_eV": 3.44, "density_g_per_cm3": 4.9, "volume_Å3_per_atom": 14.18, "magnetic_order": "none", "formation_energy_with_spin_orbit_eV_per_atom": -3.235, "band_gap_with_spin_orbit_eV": 3.44, "least_direct_gap_with_spin_orbit_eV": 3.44, "dimensions_of_bonding": 3, "is_polar": false, "nearest_neighbours_Å": {"V–O": 1.71, "Th–O": 2.37, "Ca–O": 2.39}, "neighbours": {"Ca": "8 O (4 at 2.39 and 4 at 2.53 Å)", "Th": "8 O (4 at 2.37 and 4 at 2.47 Å) [distorted ThO₈ triangular dodecahedron]", "V1": "4 O at 1.71 Å [VO₄ tetrahedron, angles 103 to 113°]", "V2": "4 O at 1.71 Å [VO₄ tetrahedron, angles 99 to 115°]", "O1": "1 V at 1.71 Å, 1 Th at 2.37 Å and 1 Ca at 2.53 Å", "O2": "1 V at 1.71 Å, 1 Ca at 2.39 Å and 1 Th at 2.47 Å"}, "shortest_distances_of_other_pairs_Å": {"Ca–V": 3.21, "Th–V": 3.21, "Ca–Th": 3.98, "V–V": 3.98}, "lowest_mixture_of_other_formulas": [{"formula": "Ca2V2O7", "space_group": "P-1", "share_of_atoms": 0.458, "formation_energy_eV_per_atom": -3.016, "structure_is_from": "the Materials Project"}, {"formula": "ThV2O7", "space_group": "Pnma", "share_of_atoms": 0.417, "formation_energy_eV_per_atom": -3.035, "structure_is_from": "the Materials Project"}, {"formula": "ThO2", "space_group": "Fm-3m", "share_of_atoms": 0.125, "formation_energy_eV_per_atom": -4.194, "structure_is_from": "the Materials Project"}], "energy_above_that_mixture_meV_per_atom": -64}, "structure": {"cell": {"a": 7.279, "c": 6.424}, "sites": [["Ca", "2a", 0, 0, 0], ["Th", "2c", 0, 0.5, 0.25], ["V", "2b", 0, 0, 0.5], ["V", "2d", 0, 0.5, 0.75], ["O", "8i", 0.1834, 0, 0.6657], ["O", "8i", 0.3215, 0, 0.0768]], "relaxed_in": "r²SCAN", "before_relaxation": {"source": "a calculated one, made by putting other elements into a structure from the Materials Project or the Crystallography Open Database and relaxing it with the learned potential PET-OMat", "space_group": "I-4m2", "cell": {"a": 7.352, "c": 6.513}, "sites": [["Ca", "2a", 0, 0, 0], ["Th", "2c", 0, 0.5, 0.25], ["V", "2b", 0, 0, 0.5], ["V", "2d", 0, 0.5, 0.75], ["O", "8i", 0.1852, 0, 0.6668], ["O", "8i", 0.3213, 0, 0.0739]]}}, "notes_on_the_results": {"notes": ["Through its 8 O, Ca shares edges with 4 Th and 2 V, and corners with 4 V. Through its 8 O, Th shares edges with 4 Ca and 2 V, and corners with 4 V. Through its 4 O, V1 shares edges with 2 Ca, and corners with 4 Th. Through its 4 O, V2 shares edges with 2 Th, and corners with 4 Ca.", "The relaxed crystal is itself among the listed phases, one built by analogy with a form of CaCeV₂O₈.", "No moments survive from a start with parallel spins.", "The band gap is direct, at Γ."]}, "run_times": {"relaxation_and_ground_state": ["Our DFT code, r²SCAN single point, 3 runs (12 atoms): from 10 s (32 k-points) to 25 s (4×4×4 k-mesh, spin-polarised) on 4 vCPUs (Intel Xeon), summing to 56 s.", "Our DFT code, r²SCAN relaxation (12 atoms, 4×4×4 k-mesh, 6 steps): 17 s on 4 vCPUs (Intel Xeon).", "Our DFT code, r²SCAN single point with band energies, 2 runs (12 atoms, 4×4×4 k-mesh): 10 s (bands at 9 k-points) and 29 s (bands at 60 k-points) on 4 vCPUs (Intel Xeon).", "Our DFT code, r²SCAN+SOC single point with band energies (12 atoms, 32 k-points, bands at 8 k-points): 35 s on 4 vCPUs (Intel Xeon).", "Together these used 9.8 vCPU-minutes."]}}